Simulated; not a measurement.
{"formula": "Ba2Ag2NpS5", "space_group": "C2/m", "property": "band gap", "method": {"name": "HSE06, without phonons or spin–orbit coupling", "program": "dft", "known_error": "We have no test on such magnets, and in our tests on four magnetic dioxides of actinides HSE06 missed the measured gap by 0.3 eV on average."}, "notes": ["The least direct gap is taken within one spin.", "Spin–orbit coupling, which is left out, splits a partly filled f shell, and may change this gap markedly.", "Coordinates of k are in the reciprocal axes of the conventional cell.", "The remaining notes are on the crystal's structure and ground state.", "A partly filled 5f shell has several states in r²SCAN, and a calculation can end in one that is up to 0.1 eV per atom above the lowest, with another gap and another ranking of the magnetic orders.", "The ground state's moments on neptunium are the spins alone, without the orbital moments that spin–orbit coupling brings. The real moments on neptunium, and their order, may be quite different, or they may vanish.", "r²SCAN puts the filled 5f levels of neptunium too high and the empty ones too low, so the real gap may be much wider than r²SCAN's.", "r²SCAN+rVV10 can choose the wrong magnetic order, or give one to a crystal that really has none."], "caution": "The crystal's structure or ground state is in some doubt; see the notes after the results.", "structure": {"cell": {"a": 13.854, "b": 4.179, "c": 9.883, "beta": 118.88}, "sites": [["Ag", "4i", 0.422, 0, 0.6811], ["Ba", "4i", 0.1672, 0, 0.7224], ["Np", "2a", 0, 0, 0], ["S", "2d", 0, 0.5, 0.5], ["S", "4i", 0.1663, 0, 0.2896], ["S", "4i", 0.3911, 0, 0.0565]], "relaxed_in": "r²SCAN+rVV10", "starting_structure": "a guess, made by putting other elements into another crystal's structure, and relaxing or resizing it with learned potentials"}, "values": {"band_gap_eV": 1.65, "gap_type": "indirect", "valence_top_at": "Γ", "conduction_bottom_at": "zone-boundary point k = (0.5, 0.5, 0)", "least_direct_gap_eV": 2.06, "least_direct_gap_at": "zone-boundary point k = (0.5, 0.5, −0.5)", "band_gap_with_spin_orbit_eV": null}, "ground_state": {"method": "r²SCAN+rVV10", "program": "dft", "energy_above_hull_meV_per_atom": 0, "band_gap_eV": 0.8, "band_gap_with_spin_orbit_eV": 0.71, "magnetic_order": "ferromagnetic", "kind_of_order_is_decided_in_this_method": false}, "notes_on_the_results": {"notes": ["Both edges belong to the majority spin.", "HSE06 with spin–orbit coupling isn't set up here for magnets. The change that the coupling makes in r²SCAN+rVV10 would leave a gap of 1.56 eV, but what it does to this partly filled shell there needn't hold in HSE06.", "The remaining notes are on the crystal's structure and ground state.", "The magnetic order is undecided, since the lowest states are too close to rank with confidence.", "The magnetic order is in doubt, since the runs that ranked the orders may have filled the orbitals differently.", "A run with spin–orbit coupling can settle in several states, so it was started both afresh and from the saved density of a run without the coupling. The start from the density gives the values with the coupling, since it ended 126 meV per Np atom below the fresh start, which had a gap of 0.81 eV. These starts can't rule out a still lower state. Each run that read the density was on the DFT code, and its time includes a repeat of the run that saved it."]}, "run_times": {"this_property": ["HSE06 single point with band energies, 2 runs (10 atoms, 30 k-points, bands at 5 k-points, spin-polarised): 4.0 to 9.6 min each on 16 vCPUs.", "PBEsol+U single point, 2 runs (10 atoms, 16 k-points, spin-polarised): 12 to 30 s each on 4 vCPUs (Intel Xeon).", "PBEsol+U search for the lowest filling of the orbitals (10 atoms, 16 k-points, spin-polarised, light settings): 2.2 min on 4 vCPUs (Intel Xeon).", "Together these used 3.8 vCPU-hours."]}}